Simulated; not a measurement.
{"material": "amorphous SiO₂/largely crystalline HfO₂ with an oxide layer of 75% Sr and 25% V", "family": "dipole layers between amorphous silica and largely crystalline hafnia", "design": {"dopant": "V", "codopant": "Sr", "share": 75}, "added_cations_1e14_per_cm2": {"Sr": 5.44, "V": 1.81}, "method": "Learned potentials made this structure. NEP89 quenched the two films, and PET-MAD relaxed them, and then, with every mass set to 25 u, melted the middle of the stack at 5000 K, held it at 3200 K for 4.5 ps, cooled it to 1400 K in 9 ps and then to 100 K, and relaxed it. r²SCAN at 500 eV (PAW, Γ point, dipole correction) then relaxed it for up to 12 steps, towards 0.12 eV/Å. Atoms tagged 0 stayed where the potentials put them, and those tagged 2 moved as one body. The undoped stacks' and crystalline oxides' values were calculated beforehand in the DFT code, with the same PAW files. A threshold shift is the vacuum step of a blank, which is the same stack with a layer of HfO₂, less this stack's.", "check_against_measurements": "This method missed its check: for six elements, differences between mean shifts were 0.32 V off, where 0.25 was allowed and predicting no change gives 0.44. That supports a large change's direction, and not its size. The other quantities are unchecked. Measured with Sr alone, in other stacks: the most negative of five caps of unknown dose (Kirsch et al., Applied Physics Letters, 2008), whose shifts were 0.25 to 0.6 V in size (Sivasubramani et al., VLSI Symposium 2007). No measured shift was compared for V.", "limits": "There is no silicon channel, gate metal or fixed charge, and the layer was put at the interface by hand. The potentials have no explicit long-range electrostatics. PET-MAD's energies favour large dipoles more than r²SCAN's do, so it probably exaggerates differences between layers. The slab's free faces can set its gap. The melt's height is fixed by an assumed volume for each oxide, which the added thickness mostly repeats.", "note": "This is one small glass. Its step scatters from glass to glass by 0.6 to 1.2 V, depending on the layer, so only the mean of many is a prediction. A state's shares are as the DFT code divides it among the atoms, and another division would give other shares.", "zero_of_the_shifts": "The blank only adds HfO₂ to HfO₂, which should shift nothing, yet its vacuum step lies 0.26 ± 0.05 V from that of the stack with no layer, for an unknown cause. So the zero of these shifts is unsure by about that much, and those from the blank were mostly more negative than the measured ones.", "threshold_shift_of_all_cells_V": {"mean": -0.966, "standard_error": 0.083, "cells": 128, "mean_from_the_stack_with_no_layer": -0.702}, "r2SCAN": {"vacuum_step_hafnia_less_silica_eV": -0.106, "slab_gap_eV": 2.479, "highest_filled_state_shares": {"Si": 0.0, "O": 0.96, "Hf": 0.04, "Sr": 0.0, "V": 0.0}, "lowest_empty_state_shares": {"Si": 0.0, "O": 0.26, "Hf": 0.03, "Sr": 0.0, "V": 0.7}, "threshold_shift_V": -1.312, "largest_force_left_eV_per_angstrom": 0.084, "dopants": {"Sr": {"effective_coordination_number": 5.43, "oxygen_bond_angstrom": 2.517, "share_of_its_oxygens_on_Si": 0.36, "share_of_its_oxygens_on_Hf": 0.57}, "V": {"effective_coordination_number": 4.05, "oxygen_bond_angstrom": 1.731, "share_of_its_oxygens_on_Si": 0.0, "share_of_its_oxygens_on_Hf": 0.5}}, "Si_O_Si_bridges": 45, "oxygens_on_one_Si": 6, "O_O_bonds": 0}, "structure_from_the_learned_potentials": {"cell_angstrom": [10.5, 10.5, 29.0], "elements": "Si O O Si Si Si Si O O Si Si O Si O O O O O O Si O O Si O O O O Si O Si O Si O O O O O O Si O O O Si O Si O Si Si O Si O Si Si O O Si O O O O O O O Si O Si O O O O O O O O O Hf Hf Hf O O O Hf O Hf O Hf O Hf Hf Hf O O O Hf O O Hf Hf O O Hf Hf O O O Hf O O Hf O O Hf O O O O O Hf Hf O O Hf O O Hf O O Hf Hf O O O O O O O O O O O Hf O O O O Sr O O O O O O O O Sr V O Sr Sr Sr Sr O V", "tags": "0001100000110101011101100110010111110111010011111000110111100100101010101212122222122221221121121121212111221112112121221122122221112112112111221111111111111111111", "positions_angstrom": [[0.76, 0.581, 5.762], [4.452, 4.374, 7.928], [8.65, 3.185, 6.651], [3.651, 3.357, 12.001], [9.983, 5.167, 10.203], [4.683, 7.5, 6.461], [5.706, 1.906, 5.854], [0.191, 9.733, 6.469], [2.17, 0.05, 5.11], [8.631, 1.666, 6.062], [6.234, 7.445, 10.488], [4.66, 7.416, 10.197], [9.533, 9.768, 7.611], [0.464, 4.906, 13.831], [4.379, 6.017, 5.849], [0.602, 4.378, 11.184], [1.183, 1.844, 6.687], [1.588, 0.223, 10.564], [8.844, 5.423, 11.315], [6.458, 2.472, 12.609], [5.341, 3.475, 5.59], [5.745, 10.316, 9.317], [7.464, 5.258, 12.181], [3.704, 10.429, 7.364], [3.813, 7.754, 7.817], [3.94, 3.874, 10.49], [0.068, 6.614, 9.805], [9.352, 4.511, 7.255], [2.787, 3.875, 5.951], [1.331, 5.14, 12.489], [4.206, 8.718, 5.471], [0.303, 5.701, 15.336], [10.199, 9.869, 9.056], [7.61, 5.574, 13.744], [1.423, 5.163, 16.4], [6.357, 1.125, 11.651], [7.197, 1.58, 5.312], [6.537, 8.892, 11.219], [3.293, 4.27, 9.062], [6.406, 6.296, 11.586], [8.646, 0.603, 7.304], [2.742, 5.78, 9.264], [1.56, 3.396, 6.899], [2.054, 3.38, 8.444], [3.376, 7.267, 9.268], [0.448, 1.77, 16.457], [0.973, 7.554, 10.772], [3.039, 0.787, 10.837], [0.118, 8.776, 11.398], [7.62, 7.162, 7.61], [9.89, 1.242, 5.069], [4.726, 0.668, 8.395], [5.735, 10.292, 10.961], [2.504, 0.237, 17.962], [8.622, 8.436, 7.607], [0.037, 10.245, 10.581], [7.12, 7.038, 9.174], [3.732, 1.369, 9.478], [2.78, 4.483, 12.784], [9.582, 4.357, 8.851], [0.354, 4.46, 6.62], [9.516, 0.63, 11.349], [4.675, 0.869, 5.135], [4.265, 4.461, 6.304], [9.343, 5.098, 15.87], [3.661, 10.243, 5.739], [2.189, 8.155, 9.906], [8.454, 5.859, 7.026], [1.468, 6.689, 12.061], [5.608, 1.663, 7.472], [7.115, 3.717, 11.734], [6.298, 7.531, 6.723], [2.37, 5.27, 19.622], [6.591, 1.531, 23.929], [7.615, 8.438, 19.928], [5.153, 1.53, 22.403], [6.094, 1.666, 18.487], [10.409, 5.025, 22.399], [6.266, 10.279, 22.116], [9.036, 5.024, 23.867], [3.74, 6.785, 21.924], [10.403, 1.529, 22.4], [7.467, 6.712, 17.912], [5.151, 8.531, 22.409], [3.738, 10.283, 21.921], [7.739, 10.278, 23.501], [8.998, 3.27, 21.916], [3.596, 6.864, 19.876], [7.741, 6.777, 23.501], [7.742, 3.274, 23.499], [4.861, 6.78, 18.3], [10.163, 4.951, 20.262], [3.78, 8.535, 23.881], [0.776, 4.86, 18.431], [4.896, 4.991, 20.246], [8.991, 6.78, 21.916], [3.484, 10.298, 19.716], [8.957, 10.146, 19.764], [1.339, 8.53, 23.928], [10.135, 1.548, 20.282], [2.489, 6.78, 23.506], [8.721, 3.239, 19.819], [6.274, 3.278, 22.108], [4.847, 1.624, 20.212], [2.521, 8.46, 19.424], [3.476, 3.284, 19.796], [1.025, 3.277, 22.108], [6.597, 5.026, 23.929], [0.952, 1.525, 18.562], [2.924, 1.943, 15.147], [10.257, 10.409, 18.302], [2.49, 3.277, 23.502], [7.836, 9.654, 17.826], [8.388, 0.075, 15.159], [1.018, 6.779, 22.115], [2.34, 1.534, 20.123], [1.016, 10.28, 22.115], [8.925, 6.79, 19.737], [2.486, 10.281, 23.505], [9.032, 8.529, 23.871], [6.312, 1.189, 16.598], [6.154, 8.42, 18.549], [3.782, 1.53, 23.877], [3.747, 3.276, 21.92], [6.195, 5.05, 18.503], [6.266, 6.78, 22.118], [1.345, 5.027, 23.928], [10.403, 8.53, 22.401], [5.158, 5.027, 22.404], [10.11, 8.488, 20.307], [5.926, 8.818, 16.243], [4.947, 8.494, 20.297], [8.988, 10.28, 21.914], [10.297, 6.613, 18.258], [7.361, 3.324, 18.219], [6.592, 8.529, 23.931], [10.038, 3.242, 18.306], [5.109, 10.225, 18.447], [1.339, 1.533, 23.93], [7.659, 5.103, 19.946], [7.653, 6.125, 15.732], [2.16, 3.24, 18.196], [3.785, 5.028, 23.873], [9.032, 1.524, 23.874], [4.16, 10.252, 11.458], [1.023, 8.597, 17.446], [4.806, 3.345, 18.223], [2.791, 2.007, 11.87], [6.129, 5.045, 16.357], [7.464, 2.306, 13.806], [0.412, 1.294, 13.814], [1.666, 9.975, 15.346], [0.409, 7.265, 15.127], [4.947, 3.044, 12.912], [3.644, 4.003, 16.126], [7.543, 9.506, 16.138], [8.293, 8.052, 15.488], [4.202, 0.028, 16.052], [9.558, 2.609, 12.453], [10.096, 9.225, 13.916], [8.43, 2.429, 16.059], [7.668, 1.322, 19.711], [1.388, 1.162, 15.178]]}, "structure_after_r2SCAN": {"cell_angstrom": [10.5, 10.5, 29.0], "elements": "Si O O Si Si Si Si O O Si Si O Si O O O O O O Si O O Si O O O O Si O Si O Si O O O O O O Si O O O Si O Si O Si Si O Si O Si Si O O Si O O O O O O O Si O Si O O O O O O O O O Hf Hf Hf O O O Hf O Hf O Hf O Hf Hf Hf O O O Hf O O Hf Hf O O Hf Hf O O O Hf O O Hf O O Hf O O O O O Hf Hf O O Hf O O Hf O O Hf Hf O O O O O O O O O O O Hf O O O O Sr O O O O O O O O Sr V O Sr Sr Sr Sr O V", "tags": "0001100000110101011101100110010111110111010011111000110111100100101010101212122222122221221121121121212111221112112121221122122221112112112111221111111111111111111", "positions_angstrom": [[0.76, 0.581, 5.762], [4.452, 4.374, 7.928], [8.65, 3.185, 6.651], [3.763, 3.331, 11.939], [10.048, 5.109, 10.192], [4.683, 7.5, 6.461], [5.706, 1.906, 5.854], [0.191, 9.733, 6.469], [2.17, 0.05, 5.11], [8.631, 1.666, 6.062], [6.243, 7.29, 10.475], [4.673, 7.23, 10.176], [9.533, 9.768, 7.611], [0.541, 4.399, 13.644], [4.379, 6.017, 5.849], [0.736, 4.303, 11.04], [1.183, 1.844, 6.687], [1.575, 0.226, 10.569], [8.948, 5.3, 11.353], [6.541, 2.295, 12.506], [5.341, 3.475, 5.59], [5.716, 10.221, 9.253], [7.514, 5.016, 12.083], [3.704, 10.429, 7.364], [3.813, 7.754, 7.817], [4.027, 3.836, 10.426], [0.06, 6.593, 9.81], [9.352, 4.511, 7.255], [2.787, 3.875, 5.951], [1.386, 4.999, 12.403], [4.206, 8.718, 5.471], [0.338, 4.911, 15.26], [10.291, 9.779, 9.004], [7.58, 5.194, 13.656], [1.441, 4.208, 16.229], [6.306, 0.969, 11.576], [7.197, 1.58, 5.312], [6.488, 8.75, 11.188], [3.297, 4.253, 9.052], [6.478, 6.103, 11.517], [8.646, 0.603, 7.304], [2.708, 5.749, 9.233], [1.56, 3.396, 6.899], [2.054, 3.38, 8.444], [3.371, 7.22, 9.265], [0.509, 0.834, 16.231], [0.94, 7.528, 10.799], [3.039, 0.747, 10.828], [0.084, 8.774, 11.375], [7.62, 7.162, 7.61], [9.89, 1.242, 5.069], [4.726, 0.668, 8.395], [5.696, 10.146, 10.893], [2.483, -0.818, 17.792], [8.622, 8.436, 7.607], [0.024, 10.242, 10.532], [7.139, 6.969, 9.155], [3.746, 1.358, 9.481], [2.911, 4.514, 12.665], [9.582, 4.357, 8.851], [0.354, 4.46, 6.62], [9.446, 0.736, 11.034], [4.675, 0.869, 5.135], [4.265, 4.461, 6.304], [9.356, 4.263, 15.624], [3.661, 10.243, 5.739], [2.223, 8.089, 10.0], [8.454, 5.859, 7.026], [1.296, 6.61, 12.133], [5.608, 1.663, 7.472], [7.23, 3.483, 11.583], [6.298, 7.531, 6.723], [2.42, 4.248, 19.433], [6.628, 0.504, 23.739], [7.649, 7.45, 19.757], [5.19, 0.503, 22.213], [6.129, 0.614, 18.32], [10.445, 3.998, 22.209], [6.302, 9.252, 21.926], [9.072, 3.997, 23.677], [3.776, 5.758, 21.734], [10.44, 0.502, 22.21], [7.511, 5.755, 17.8], [5.187, 7.504, 22.219], [3.774, 9.256, 21.73], [7.775, 9.251, 23.311], [9.034, 2.242, 21.726], [3.635, 5.836, 19.695], [7.778, 5.75, 23.311], [7.778, 2.247, 23.309], [4.902, 5.759, 18.115], [10.211, 3.923, 20.072], [3.816, 7.508, 23.691], [0.806, 3.842, 18.269], [4.939, 3.955, 20.048], [9.028, 5.752, 21.726], [3.487, 9.273, 19.553], [8.976, 9.154, 19.586], [1.376, 7.503, 23.738], [10.174, 0.538, 20.081], [2.525, 5.752, 23.315], [8.757, 2.218, 19.639], [6.311, 2.251, 21.918], [4.883, 0.604, 20.015], [2.554, 7.429, 19.275], [3.514, 2.258, 19.604], [1.061, 2.25, 21.918], [6.633, 3.998, 23.739], [0.974, 0.521, 18.355], [3.024, 1.035, 14.955], [10.216, 9.457, 18.064], [2.527, 2.25, 23.312], [7.766, 8.81, 17.731], [8.325, -0.752, 14.944], [1.054, 5.752, 21.925], [2.366, 0.519, 19.925], [1.052, 9.253, 21.924], [8.956, 5.793, 19.562], [2.523, 9.254, 23.315], [9.068, 7.502, 23.681], [6.348, 0.092, 16.392], [6.171, 7.424, 18.386], [3.818, 0.503, 23.687], [3.783, 2.249, 21.73], [6.235, 4.024, 18.335], [6.303, 5.753, 21.927], [1.381, 4.0, 23.738], [10.439, 7.503, 22.211], [5.194, 4.0, 22.214], [10.152, 7.488, 20.081], [5.944, 7.817, 16.105], [4.981, 7.47, 20.109], [9.024, 9.253, 21.724], [10.303, 5.579, 18.066], [7.38, 2.28, 18.04], [6.628, 7.502, 23.741], [10.051, 2.241, 18.098], [5.083, 9.217, 18.271], [1.376, 0.506, 23.74], [7.704, 4.077, 19.75], [7.677, 5.357, 15.679], [2.189, 2.231, 18.006], [3.822, 4.001, 23.683], [9.068, 0.497, 23.684], [4.111, 10.121, 11.355], [1.004, 7.622, 17.363], [4.85, 2.299, 18.016], [2.872, 1.99, 11.859], [6.22, 4.114, 16.205], [7.531, 2.031, 13.7], [0.473, 0.58, 13.555], [1.686, 9.13, 15.054], [0.479, 6.481, 15.184], [5.063, 2.987, 12.836], [3.718, 3.093, 15.963], [7.463, 8.762, 16.028], [8.353, 7.301, 15.509], [4.132, -1.011, 15.924], [9.733, 2.369, 12.561], [10.089, 8.361, 13.933], [8.458, 1.555, 15.908], [7.677, 0.332, 19.585], [1.449, 0.322, 14.912]]}, "run_times": ["melt and quench of 2 cells with the learned potential PET-MAD, 64 runs (163 atoms): 2,560 to 5,248 s each on 4 vCPUs (AMD EPYC, Intel Xeon).", "r²SCAN relaxation, 128 runs (163 atoms): 107 to 1,574 s each on 16 vCPUs (AMD EPYC, Intel Xeon).", "HSE06 single point, 4 runs (163 atoms): 439 to 1,027 s each on 16 vCPUs (AMD EPYC, Intel Xeon)."]}